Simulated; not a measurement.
{"material": "amorphous SiO₂/largely crystalline HfO₂ with an oxide layer of 75% Ti and 25% Sn", "family": "dipole layers between amorphous silica and largely crystalline hafnia", "design": {"dopant": "Sn", "codopant": "Ti", "share": 75}, "added_cations_1e14_per_cm2": {"Sn": 1.81, "Ti": 5.44}, "method": "Learned potentials made this structure. NEP89 quenched the two films, and PET-MAD relaxed them, and then, with every mass set to 25 u, melted the middle of the stack at 5000 K, held it at 3200 K for 4.5 ps, cooled it to 1400 K in 9 ps and then to 100 K, and relaxed it. r²SCAN at 500 eV (PAW, Γ point, dipole correction) then relaxed it for up to 12 steps, towards 0.12 eV/Å. Atoms tagged 0 stayed where the potentials put them, and those tagged 2 moved as one body. The undoped stacks' and crystalline oxides' values were calculated beforehand in the DFT code, with the same PAW files. A threshold shift is the vacuum step of a blank, which is the same stack with a layer of HfO₂, less this stack's.", "check_against_measurements": "This method missed its check: for six elements, differences between mean shifts were 0.32 V off, where 0.25 was allowed and predicting no change gives 0.44. That supports a large change's direction, and not its size. The other quantities are unchecked. No measured shift was compared for Sn. Measured with Ti alone, in other stacks: about +0.25 V for 1 nm of its oxide (Maeng et al., Applied Physics Letters 96, 082905, 2010).", "limits": "There is no silicon channel, gate metal or fixed charge, and the layer was put at the interface by hand. The potentials have no explicit long-range electrostatics. PET-MAD's energies favour large dipoles more than r²SCAN's do, so it probably exaggerates differences between layers. The slab's free faces can set its gap. The melt's height is fixed by an assumed volume for each oxide, which the added thickness mostly repeats.", "note": "This is one small glass. Its step scatters from glass to glass by 0.6 to 1.2 V, depending on the layer, so only the mean of many is a prediction. A state's shares are as the DFT code divides it among the atoms, and another division would give other shares.", "zero_of_the_shifts": "The blank only adds HfO₂ to HfO₂, which should shift nothing, yet its vacuum step lies 0.26 ± 0.05 V from that of the stack with no layer, for an unknown cause. So the zero of these shifts is unsure by about that much, and those from the blank were mostly more negative than the measured ones. This layer's mean shift is negative from the blank and positive from the stack with no layer, so the calculation doesn't show which way it moves a threshold.", "threshold_shift_of_all_cells_V": {"mean": -0.15, "standard_error": 0.065, "cells": 123, "mean_from_the_stack_with_no_layer": 0.126}, "r2SCAN": {"vacuum_step_hafnia_less_silica_eV": -1.728, "slab_gap_eV": 3.207, "highest_filled_state_shares": {"Si": 0.01, "O": 0.95, "Hf": 0.03, "Ti": 0.01, "Sn": 0.0}, "lowest_empty_state_shares": {"Si": 0.0, "O": 0.26, "Hf": 0.02, "Ti": 0.64, "Sn": 0.07}, "threshold_shift_V": -0.189, "largest_force_left_eV_per_angstrom": 0.114, "dopants": {"Sn": {"effective_coordination_number": 4.48, "oxygen_bond_angstrom": 1.997, "share_of_its_oxygens_on_Si": 0.33, "share_of_its_oxygens_on_Hf": 0.22}, "Ti": {"effective_coordination_number": 4.4, "oxygen_bond_angstrom": 1.872, "share_of_its_oxygens_on_Si": 0.22, "share_of_its_oxygens_on_Hf": 0.52}}, "Si_O_Si_bridges": 44, "oxygens_on_one_Si": 8, "O_O_bonds": 0}, "structure_from_the_learned_potentials": {"cell_angstrom": [10.5, 10.5, 29.0], "elements": "Si Si O O Si O Si O O O O O Si O O O Si O O O O Si O O Si O O O O O Si O O O O O O Si O O Si O O O Si O O O O O O Si O Si O O O Si O Si Si O Si Si Si Si Si O Si O Si O O O O Hf O Hf O O Hf O O Hf Hf Hf O Hf Hf O Hf O O O O O O O O Hf Hf O O O Hf Hf O Hf O O O O O Hf O O Hf Hf O O O Hf O O O O O Hf O O O Hf Hf O O O O Hf Hf Hf O O O O Ti O O O O Ti O Ti O O Sn O O O O O Ti Ti Sn O O Ti O O", "tags": "111011001010100101001111001110011000111011100111001000000111101000000110222122221111121121111222212122212212221121122211112111211122212211212121111111111111111111111111", "positions_angstrom": [[9.15, 8.543, 11.195], [8.308, 5.992, 12.56], [9.644, 7.583, 10.011], [8.092, 8.083, 7.817], [0.161, 2.664, 9.186], [8.381, 9.81, 10.566], [3.524, 4.917, 7.842], [3.116, 3.634, 6.898], [1.867, 9.52, 10.511], [4.098, 6.416, 5.35], [4.273, 3.181, 11.471], [0.769, 2.7, 5.921], [1.431, 9.378, 12.089], [2.774, 8.664, 6.32], [2.64, 6.227, 7.483], [7.702, 1.687, 9.765], [5.498, 5.743, 5.983], [0.247, 3.814, 10.39], [1.29, 6.825, 5.395], [4.812, 10.078, 5.914], [4.278, 8.545, 10.43], [4.381, 4.521, 10.564], [2.238, 8.112, 12.714], [3.717, 0.59, 10.89], [6.309, 0.128, 6.109], [5.06, 5.32, 7.489], [5.977, 1.177, 12.051], [4.256, 5.933, 11.36], [3.285, 4.532, 9.38], [6.863, 2.955, 7.552], [2.055, 2.389, 6.877], [5.237, 1.901, 9.428], [5.475, 7.734, 12.713], [10.346, 6.828, 7.736], [1.585, 2.335, 8.436], [8.13, 5.674, 8.83], [1.687, 5.068, 12.387], [8.777, 0.897, 10.678], [4.329, 0.046, 13.875], [6.619, 6.899, 5.926], [0.363, 4.166, 12.018], [10.178, 1.303, 9.94], [6.316, 7.044, 10.203], [3.594, 10.123, 8.35], [2.75, 7.057, 6.089], [7.574, 5.125, 11.424], [5.824, 4.481, 9.804], [10.366, 9.023, 12.088], [6.418, 1.572, 5.349], [9.166, 7.465, 5.495], [8.923, 1.132, 12.288], [3.431, 10.082, 6.743], [10.021, 4.987, 5.984], [7.791, 7.989, 6.209], [2.642, 0.963, 6.379], [6.151, 4.342, 5.375], [6.517, 0.387, 7.694], [5.047, 7.353, 11.189], [8.32, 7.565, 12.151], [3.371, 9.815, 9.957], [4.851, 1.722, 10.997], [9.66, 3.036, 7.904], [6.984, 5.566, 9.99], [9.029, 7.041, 8.656], [10.364, 6.546, 6.125], [6.956, 3.012, 5.919], [6.589, 1.735, 8.579], [8.534, 3.008, 5.522], [9.867, 3.431, 6.33], [9.714, 5.208, 12.622], [6.361, 7.475, 14.067], [7.341, 9.453, 5.656], [5.984, 7.407, 23.644], [8.376, 9.156, 21.637], [3.176, 0.406, 23.592], [5.479, 3.842, 17.989], [5.655, 2.156, 21.834], [9.793, 0.402, 22.123], [5.983, 0.407, 23.645], [3.127, 9.157, 21.635], [0.279, 5.768, 19.222], [4.105, 2.234, 18.21], [1.754, 4.345, 19.453], [2.619, 2.467, 19.484], [0.459, 0.301, 18.432], [7.128, 9.156, 23.222], [1.175, 2.118, 17.922], [8.138, 2.177, 19.432], [4.542, 7.406, 22.118], [3.839, 8.05, 17.65], [2.947, 8.947, 19.531], [1.559, 9.203, 18.054], [3.826, 0.268, 16.518], [5.655, 5.656, 21.832], [3.126, 2.157, 21.636], [0.734, 0.403, 23.648], [3.126, 5.659, 21.636], [7.063, 7.715, 19.206], [8.424, 3.907, 23.597], [7.815, 5.733, 19.54], [1.88, 5.653, 23.223], [5.984, 3.907, 23.646], [0.404, 9.155, 21.835], [7.088, 0.422, 19.623], [7.129, 5.655, 23.223], [1.879, 2.154, 23.223], [6.963, 3.793, 19.533], [7.128, 2.155, 23.223], [0.734, 3.904, 23.651], [3.175, 3.906, 23.591], [9.534, 7.233, 20.022], [4.371, 7.42, 20.052], [8.376, 2.157, 21.638], [5.799, 7.485, 17.378], [10.37, 6.823, 14.667], [3.176, 7.406, 23.594], [9.792, 7.404, 22.123], [4.543, 3.907, 22.119], [1.92, 0.509, 19.813], [9.552, 4.091, 20.031], [6.277, 5.724, 18.185], [3.4, 5.7, 19.489], [0.404, 5.654, 21.836], [4.444, 10.321, 19.603], [6.612, 3.879, 16.194], [1.85, 7.047, 19.615], [0.403, 2.154, 21.838], [2.607, 0.235, 14.954], [4.301, 3.922, 20.04], [9.1, 2.198, 17.564], [0.736, 7.404, 23.648], [1.881, 9.153, 23.222], [9.792, 3.904, 22.124], [6.623, 1.941, 17.748], [8.425, 7.406, 23.597], [8.425, 0.405, 23.595], [9.17, 2.492, 15.023], [8.177, 9.3, 19.495], [4.543, 0.408, 22.12], [5.204, 0.456, 17.897], [5.654, 9.157, 21.832], [9.65, 0.488, 19.977], [8.376, 5.658, 21.638], [9.23, 9.712, 17.762], [9.759, 6.233, 16.269], [0.663, 6.792, 17.333], [3.914, 5.084, 17.694], [2.624, 6.538, 15.36], [0.347, 2.812, 12.872], [2.211, 7.761, 16.63], [0.087, 4.466, 16.147], [7.577, 2.433, 16.101], [1.149, 1.637, 15.278], [6.689, 1.152, 15.081], [1.58, 6.543, 13.693], [8.25, 7.417, 16.353], [6.537, 9.452, 17.168], [5.573, 7.214, 15.439], [9.477, 10.39, 14.82], [7.374, 6.177, 13.886], [6.031, 0.241, 13.65], [10.13, 1.3, 13.715], [8.266, 9.358, 15.943], [1.816, 9.04, 15.45], [1.454, 0.179, 13.09], [0.078, 2.748, 16.373], [6.991, 9.038, 14.234], [9.069, 5.546, 18.026]]}, "structure_after_r2SCAN": {"cell_angstrom": [10.5, 10.5, 29.0], "elements": "Si Si O O Si O Si O O O O O Si O O O Si O O O O Si O O Si O O O O O Si O O O O O O Si O O Si O O O Si O O O O O O Si O Si O O O Si O Si Si O Si Si Si Si Si O Si O Si O O O O Hf O Hf O O Hf O O Hf Hf Hf O Hf Hf O Hf O O O O O O O O Hf Hf O O O Hf Hf O Hf O O O O O Hf O O Hf Hf O O O Hf O O O O O Hf O O O Hf Hf O O O O Hf Hf Hf O O O O Ti O O O O Ti O Ti O O Sn O O O O O Ti Ti Sn O O Ti O O", "tags": "111011001010100101001111001110011000111011100111001000000111101000000110222122221111121121111222212122212212221121122211112111211122212211212121111111111111111111111111", "positions_angstrom": [[9.177, 8.584, 11.15], [8.344, 6.022, 12.508], [9.681, 7.619, 9.979], [8.092, 8.083, 7.817], [0.164, 2.686, 9.161], [8.383, 9.844, 10.539], [3.524, 4.917, 7.842], [3.116, 3.634, 6.898], [1.844, 9.606, 10.371], [4.098, 6.416, 5.35], [4.226, 3.166, 11.448], [0.769, 2.7, 5.921], [1.452, 9.464, 11.951], [2.774, 8.664, 6.32], [2.64, 6.227, 7.483], [7.704, 1.72, 9.741], [5.498, 5.743, 5.983], [0.23, 3.906, 10.269], [1.29, 6.825, 5.395], [4.812, 10.078, 5.914], [4.25, 8.507, 10.377], [4.368, 4.526, 10.567], [2.337, 8.228, 12.508], [3.802, 0.533, 10.903], [6.309, 0.128, 6.109], [5.06, 5.32, 7.489], [6.085, 1.304, 11.923], [4.275, 5.928, 11.388], [3.277, 4.559, 9.384], [6.863, 2.955, 7.552], [2.055, 2.389, 6.877], [5.206, 1.919, 9.372], [5.511, 7.771, 12.658], [10.346, 6.828, 7.736], [1.585, 2.335, 8.436], [8.13, 5.674, 8.83], [1.739, 5.15, 12.182], [8.78, 0.931, 10.641], [4.524, 0.141, 13.699], [6.619, 6.899, 5.926], [0.401, 4.25, 11.878], [10.189, 1.334, 9.932], [6.301, 7.034, 10.16], [3.594, 10.123, 8.35], [2.75, 7.057, 6.089], [7.566, 5.142, 11.415], [5.815, 4.466, 9.816], [10.393, 9.1, 12.027], [6.418, 1.572, 5.349], [9.166, 7.465, 5.495], [8.901, 1.198, 12.236], [3.431, 10.082, 6.743], [10.021, 4.987, 5.984], [7.791, 7.989, 6.209], [2.642, 0.963, 6.379], [6.151, 4.342, 5.375], [6.517, 0.387, 7.694], [5.048, 7.354, 11.158], [8.346, 7.588, 12.079], [3.388, 9.806, 9.925], [4.854, 1.742, 10.942], [9.66, 3.036, 7.904], [6.974, 5.558, 9.977], [9.029, 7.041, 8.656], [10.364, 6.546, 6.125], [6.956, 3.012, 5.919], [6.589, 1.735, 8.579], [8.534, 3.008, 5.522], [9.867, 3.431, 6.33], [9.748, 5.234, 12.537], [6.443, 7.562, 13.987], [7.341, 9.453, 5.656], [6.129, 7.649, 23.28], [8.521, 9.398, 21.273], [3.321, 0.648, 23.227], [5.732, 4.123, 17.658], [5.8, 2.399, 21.469], [9.938, 0.645, 21.758], [6.128, 0.649, 23.28], [3.271, 9.4, 21.27], [0.469, 6.011, 18.876], [4.27, 2.577, 17.78], [1.954, 4.591, 19.004], [2.791, 2.686, 19.082], [0.506, 0.601, 18.06], [7.272, 9.398, 22.857], [1.338, 2.405, 17.599], [8.26, 2.362, 19.13], [4.687, 7.649, 21.753], [3.84, 8.454, 17.368], [2.961, 9.268, 19.162], [1.535, 9.46, 17.722], [3.945, 0.52, 16.261], [5.8, 5.898, 21.468], [3.271, 2.4, 21.271], [0.879, 0.646, 23.283], [3.271, 5.902, 21.271], [7.158, 7.825, 19.023], [8.569, 4.15, 23.232], [8.063, 5.913, 19.162], [2.024, 5.896, 22.858], [6.128, 4.15, 23.282], [0.549, 9.397, 21.47], [7.155, 0.652, 19.382], [7.274, 5.898, 22.858], [2.024, 2.396, 22.858], [7.117, 4.029, 19.232], [7.273, 2.398, 22.858], [0.879, 4.147, 23.286], [3.319, 4.149, 23.226], [9.684, 7.439, 19.647], [4.56, 7.679, 19.63], [8.52, 2.4, 21.274], [5.746, 7.567, 17.368], [10.549, 7.051, 14.331], [3.32, 7.649, 23.229], [9.936, 7.646, 21.758], [4.688, 4.15, 21.754], [1.98, 0.758, 19.443], [9.724, 4.344, 19.689], [6.772, 5.866, 17.614], [3.526, 5.964, 19.206], [0.548, 5.897, 21.471], [4.488, 10.698, 19.313], [6.692, 3.917, 15.784], [1.996, 7.335, 19.322], [0.548, 2.397, 21.473], [2.76, 0.442, 14.692], [4.458, 4.181, 19.66], [9.283, 2.381, 17.272], [0.88, 7.646, 23.283], [2.025, 9.395, 22.857], [9.936, 4.146, 21.759], [6.803, 2.176, 17.515], [8.57, 7.649, 23.233], [8.57, 0.647, 23.231], [9.307, 2.666, 14.757], [8.19, 9.51, 19.153], [4.688, 0.65, 21.755], [5.343, 0.713, 17.619], [5.799, 9.4, 21.467], [9.731, 0.731, 19.635], [8.52, 5.901, 21.273], [9.263, 9.984, 17.486], [9.938, 6.472, 15.941], [0.87, 6.976, 17.018], [4.373, 5.728, 17.436], [2.833, 6.717, 15.096], [0.458, 2.866, 12.664], [2.348, 7.988, 16.317], [0.36, 4.691, 15.686], [7.753, 2.535, 15.825], [1.283, 1.796, 15.041], [6.92, 1.076, 14.995], [1.759, 6.627, 13.467], [8.559, 7.669, 16.064], [6.631, 9.578, 17.103], [5.698, 7.448, 15.391], [9.624, 10.529, 14.665], [7.433, 6.24, 13.847], [6.208, 0.299, 13.453], [10.26, 1.364, 13.525], [8.28, 9.587, 15.73], [1.971, 9.258, 15.138], [1.528, 0.307, 12.885], [0.247, 3.008, 16.042], [7.124, 9.111, 14.025], [9.352, 5.67, 17.645]]}, "run_times": ["melt and quench of 2 cells with the learned potential PET-MAD, 64 runs (168 atoms): 2,200 to 5,316 s each on 4 vCPUs (AMD EPYC, Intel Xeon).", "r²SCAN relaxation, 128 runs (168 atoms): 105 to 1,274 s each on 16 vCPUs (AMD EPYC, Intel Xeon).", "HSE06 single point, 4 runs (168 atoms): 670 to 1,073 s each on 16 vCPUs (AMD EPYC, Intel Xeon)."]}